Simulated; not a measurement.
{"what": "The passage of one K atom through graphene with no defect.", "series": ["Metals through graphene with no defect (the metal changes)", "K through openings in graphene (the opening changes)", "K through sheets with no defect (the sheet changes)"], "method": "Plane-wave PAW DFT in our DFT code, with a smooth cutoff about 390 eV, Gaussian smearing of 0.05 eV, a dipole correction and a search for lower electronic states at each minimum and top. Structures, and every value that names no other method, are from r²SCAN+rVV10 on a shifted 2×2 k-mesh, at its own lattice constant. The values of HSE06+rVV10, rev-vdW-DF2, RPBE are single points at those structures, and not their own minima or saddles. HSE06's rVV10 has our DFT code's own fitted damping. RPBE has no dispersion. Each value under energies includes the change that r²SCAN+rVV10 gave on a shifted 4×4 k-mesh. The periodic cell is neutral, with one guest, and the sheet free-standing, with no substrate, metal film or field. Energies are static, with no zero-point or thermal terms, and with collinear spin and no spin–orbit coupling.", "search": "The learned potential PET-MAD-S 1.6 proposed the structures: it dropped the atom on up to ten spots of each face (or of one, where they're alike) and put it at 16 random places in the sheet, all within 2.3 Å of the cell's middle, and relaxed 8 ways through, of which 2 had their minima relaxed in DFT. The minima and tops given here were then relaxed in r²SCAN+rVV10, with every atom free and the cell fixed, the tops by a climbing elastic band. The atom was also dropped on any of the usual sites that those lacked in r²SCAN+rVV10 itself. The path is the lowest over all those hops, which may be joined through copies by symmetry. Hops that looked far lower than the highest weren't climbed. No path was tried on which the atom stays behind in place of one of the sheet's, so a lower route may exist.", "lab_check": "The barriers are unchecked, as we found no measured one for a metal's passage through a known opening. Against related measurements, mostly on supported sheets or bulk crystals, r²SCAN+rVV10 missed two of our marks. Taking a top under the free atom's energy plus 0.3 eV as passable, it gave 4 of 5 reported outcomes (3 of them inferred with DFT's help), but not the only one that was blocked, Au at bilayer silica. For K on graphene it gave a binding 46% (0.46 eV) stronger, and a height just over 7% lower, than those on graphite, against marks of 25% and 7%. It met our marks on 6 bond lengths in graphene's holes (1.2% off on average; 4 are EXAFS fits of N-doped carbon powders) and on adatoms' sites and magnetism (5 of 6 right, but not Co's site).", "known_errors": "The search can miss a lower path or minimum. A second one, with other random starts and twice the effort, moved 5 of 58 random cases' barriers by over 0.1 eV: one down by 0.4 eV (53%), and four up by 8 to 14%. Another learned potential led DFT to a barrier over 0.1 eV lower in 2 of 27 (by 4 to 5%), and to such a deeper minimum in 1 of 28 (by 7% of its binding). Cells about twice as large moved 10 barriers by 0.05 eV on average (1.5% of their mean, but 45% of the smallest), and their binding energies by up to 7%, though the cases that depend most on the k-mesh weren't among them. In 4 cases VASP, on the same structures, differed by up to 0.02 eV in the barrier (at most 8%) and up to 0.13 eV in the binding energy (29% of that one).", "definitions": "A minimum counts if the guest has pulled none of the sheet's atoms from its place, or else only where no other was found. A landing is the lowest such one that an atom dropped from that side relaxed into, which can lie within the sheet, or at which the proposed paths stopped at over 0.5 Å from the middle on that side, if the way from there has the same top. A barrier is the path's top over that landing, so it leaves out the energy to get away again afterwards. The binding energy is the free atom's and the empty sheet's, less that of the deepest minimum that counts, which needn't lie on the path. A height is over the sheet's middle plane, as that lies about the atom. The solid metal is bcc K.", "empty_sheet": {"cell": "C72", "unstrained_lattice_constant_A": 2.455, "faces_are_alike": true, "widest_straight_channel_radius_to_the_nuclei_A": 1.42, "buckling_A": 0.02, "cell_moment_muB": {"r²SCAN+rVV10": 0.0, "HSE06+rVV10": 0.0, "rev-vdW-DF2": 0.0, "RPBE": 0.0}, "work_function_of_the_upper_face_eV": 4.26}, "free_atom_moment_muB": {"r²SCAN+rVV10": 1.0, "HSE06+rVV10": 1.0, "rev-vdW-DF2": 1.0, "RPBE": 1.0}, "outcome": "In r²SCAN+rVV10 the cell's moment is 0 μB at the upper landing and 3 at the top, so the barrier assumes that the spin changes freely on the way.", "energies": {"barrier_from_above_eV": {"r²SCAN+rVV10": 16.15, "HSE06+rVV10": 16.91, "rev-vdW-DF2": 15.59, "RPBE": 15.23}, "binding_energy_eV": {"r²SCAN+rVV10": 1.46, "HSE06+rVV10": 1.33, "rev-vdW-DF2": 1.25, "RPBE": 0.89}, "top_over_the_free_atom_eV": {"r²SCAN+rVV10": 14.69, "HSE06+rVV10": 15.57, "rev-vdW-DF2": 14.34, "RPBE": 14.34}, "deepest_minimum_over_the_solid_metal_eV": {"r²SCAN+rVV10": -0.54}, "top_over_the_solid_metal_eV": {"r²SCAN+rVV10": 15.61}}, "agreement": {"barrier_from_above": "The 4 functionals span 1.68 eV (10% of r²SCAN+rVV10's value), and agree on the sign.", "binding_energy": "The 4 functionals span 0.57 eV (39% of r²SCAN+rVV10's value), and agree on the sign.", "top_over_the_free_atom": "The 4 functionals span 1.23 eV (8% of r²SCAN+rVV10's value), and agree on the sign."}, "rates": {"about": "log₁₀ of the passages a second of an atom at the upper landing, by Arrhenius's law with an assumed, and not calculated, attempt frequency of 10¹³ per second. It leaves out getting away on the far side, and the atom's leaving by easier ways.", "at_100_C": {"r²SCAN+rVV10": -205.1, "HSE06+rVV10": -215.4, "rev-vdW-DF2": -197.6, "RPBE": -192.7, "spread_in_decades": 22.7}, "at_400_C": {"r²SCAN+rVV10": -107.9, "HSE06+rVV10": -113.6, "rev-vdW-DF2": -103.7, "RPBE": -101.0, "spread_in_decades": 12.6}}, "landing_from_above": {"height_A": 2.57, "nearest_neighbours_A": {"C": [2.95, 2.95, 2.95, 2.95, 2.95, 2.95]}, "guest_hirshfeld_moment_muB": 0.0, "guest_bader_charge_e": 0.91, "largest_move_of_a_sheet_atom_A": 0.07, "cell_moment_muB": {"r²SCAN+rVV10": 0.0, "HSE06+rVV10": 0.84, "rev-vdW-DF2": 0.0, "RPBE": 0.0}, "about_the_moments": "On so coarse a k-mesh a hybrid can give a sheet with little or no gap a false moment.", "work_function_of_the_upper_face_eV": 2.22}, "top_of_the_path": {"height_A": -0.02, "nearest_neighbours_A": {"C": [2.29, 2.29, 2.43, 2.44, 2.52, 2.53, 2.63, 2.63]}, "guest_hirshfeld_moment_muB": 0.18, "guest_bader_charge_e": 0.76, "sheet_bonds_opened": ["C–C from 1.42 to 4.07 Å", "C–C from 1.42 to 4.10 Å"], "largest_move_of_a_sheet_atom_A": 2.45, "cell_moment_muB": {"r²SCAN+rVV10": 3.0, "HSE06+rVV10": 3.0, "rev-vdW-DF2": 2.3, "RPBE": 2.64}, "work_function_of_the_upper_face_eV": 4.48, "energy_of_bending_the_sheet_alone_eV": 15.39}, "path": {"about": "From above to below, in r²SCAN+rVV10, without the finer mesh. Energies count from the landing from above, and the images' include the smearing's entropy.", "steps": [{"minimum_eV": 0.0, "height_A": 2.57, "nearest_neighbours_A": {"C": [2.95, 2.95, 2.95, 2.95, 2.95, 2.95]}}, {"hop": "climbed", "top_eV": 15.96, "images_height_A": [2.57, 2.6, 2.51, 2.07, -0.02, -2.38, -2.34, -2.57, -2.57], "images_eV": [0.0, 0.44, 7.97, 12.29, 15.98, 10.77, 1.1, 0.0, 0.0], "images_cell_moment_muB": [0.0, 0.0, 0.0, 1.0, 1.0, 1.0, 0.0, 0.0, 0.0]}, {"minimum_eV": 0.0, "height_A": -2.57, "nearest_neighbours_A": {"C": [2.95, 2.95, 2.95, 2.95, 2.95, 2.95]}}], "higher_paths_tops_eV": [18.23]}, "structures": {"about": "Cartesian positions in Å, from r²SCAN+rVV10, of the guest and of 24 of the sheet's atoms about its way.", "cell": [[14.728, 0.0, 0.0], [-7.364, 12.755, 0.0], [0.0, 0.0, 14.0]], "empty": ["C 0.00 1.42 0.00", "C 1.23 0.71 0.01", "C -1.23 3.54 0.00", "C 0.00 2.83 0.00", "C 2.45 -2.83 0.00", "C 1.23 -0.71 0.01", "C 2.45 -1.42 0.01", "C 2.45 1.42 0.01", "C 3.68 0.71 0.01", "C 1.23 3.54 0.00", "C 2.45 2.83 0.01", "C 3.68 -0.71 0.01", "C -3.68 0.71 0.00", "C -2.45 -2.83 0.00", "C -1.23 -3.54 0.00", "C -3.68 -0.71 0.00", "C -2.45 -1.42 0.00", "C -2.45 1.42 0.00", "C -1.23 0.71 0.00", "C -2.45 2.83 -0.01", "C 0.00 -2.83 0.01", "C 1.23 -3.54 0.00", "C -1.23 -0.71 0.00", "C 0.00 -1.42 0.01"], "landing_from_above": ["K 0.00 0.00 2.53", "C 0.00 1.42 -0.06", "C 1.23 0.71 -0.06", "C -1.23 3.55 -0.01", "C 0.00 2.84 -0.02", "C 2.46 -2.84 -0.01", "C 1.23 -0.71 -0.06", "C 2.46 -1.42 -0.02", "C 2.46 1.42 -0.02", "C 3.69 0.71 -0.01", "C 1.23 3.55 -0.01", "C 2.46 2.84 -0.01", "C 3.69 -0.71 -0.01", "C -3.69 0.71 0.00", "C -2.46 -2.84 -0.01", "C -1.23 -3.55 -0.01", "C -3.69 -0.71 -0.01", "C -2.46 -1.42 -0.02", "C -2.46 1.42 -0.02", "C -1.23 0.71 -0.06", "C -2.46 2.84 0.00", "C 0.00 -2.84 -0.02", "C 1.23 -3.55 -0.01", "C -1.23 -0.71 -0.06", "C 0.00 -1.42 -0.06"], "top_of_the_path": ["K -0.42 0.71 0.33", "C -0.49 2.18 2.26", "C 1.49 0.61 -0.94", "C -1.29 3.66 0.71", "C -0.08 3.06 1.22", "C 2.50 -2.89 -0.61", "C 1.30 -0.77 -0.99", "C 2.51 -1.48 -0.71", "C 2.46 1.38 -0.30", "C 3.71 0.66 -0.27", "C 1.20 3.51 0.59", "C 2.38 2.77 0.17", "C 3.72 -0.75 -0.45", "C -3.64 0.72 0.60", "C -2.43 -2.88 -0.28", "C -1.21 -3.59 -0.46", "C -3.59 -0.68 0.18", "C -2.42 -1.44 -0.31", "C -2.61 1.60 1.23", "C -1.64 1.52 2.27", "C -2.52 2.94 0.71", "C 0.03 -2.92 -0.71", "C 1.26 -3.61 -0.61", "C -1.28 -0.99 -0.95", "C 0.02 -1.52 -1.00"]}, "run_times": ["relaxation with r²SCAN+rVV10 in our DFT code (2 atoms): 4 s on 8 vCPUs (AMD EPYC).", "starting structures, relaxed by the learned potential PET-MAD-S 1.6 (72 atoms): 62 s on 4 vCPUs (AMD EPYC).", "r²SCAN+rVV10 relaxations in our DFT code, with searches for lower electronic states, 6 runs (72 to 73 atoms): 69 to 121 s each on 16 vCPUs (AMD EPYC).", "a search for resting places and paths, by the learned potential PET-MAD-S 1.6 (73 atoms): 483 s on 8 vCPUs (AMD EPYC).", "r²SCAN+rVV10 climbing elastic band in our DFT code, with a search for lower electronic states at its top, 4 runs (73 atoms): 287 to 1,448 s each on 16 vCPUs (AMD EPYC).", "single points in our DFT code, with searches for lower electronic states, by r²SCAN+rVV10, rev-vdW-DF2, RPBE, 4 runs (1 to 73 atoms): 30 to 292 s each on 16 vCPUs (AMD EPYC).", "HSE06+rVV10 single point in our DFT code, started from r²SCAN+rVV10's, with searches for lower electronic states, 2 runs (1 to 73 atoms): 16 to 43 s each on one H200.", "HSE06+rVV10 single point in our DFT code, started from r²SCAN+rVV10's, with searches for lower electronic states, 2 runs (72 to 73 atoms): 27 to 30 s each on one H100.", "single points in our DFT code, with searches for lower electronic states, by r²SCAN+rVV10 (72 atoms): 118 s on 16 vCPUs (AMD EPYC).", "r²SCAN+rVV10 relaxation of the solid metal in our DFT code (1 atoms): 9 s on 8 vCPUs (AMD EPYC)."]}